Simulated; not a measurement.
{"formula": "CsCuO", "space_group": "Cmcm", "property": "band gap under pressure", "method": {"name": "r²SCAN+rVV10, from cells of slightly less and more volume with the shape and atoms relaxed, at 0 K", "program": "dft", "known_error": "In our tests of r²SCAN on nine mostly stiff crystals without moments, the gap's dE/d ln V was on average 1.0 eV from the measured one and its dE/dP 7 meV per GPa, though a soft crystal's error per GPa can be many times that."}, "notes": ["The remaining notes are on the crystal's structure and ground state.", "r²SCAN+rVV10 puts Cu's and Ag's filled d levels too high, so such a compound's gap is typically 0.8 to 1.5 eV too narrow, and can close."], "values": {"gap_slope_with_pressure_meV_per_GPa": -65.0, "gap_slope_with_log_volume_eV": 1.42, "least_direct_gap_slope_with_log_volume_eV": 1.45, "hydrostatic_bulk_modulus_GPa": 21.8}, "structure": {"cell": {"a": 5.958, "b": 10.303, "c": 4.925}, "sites": [["Cs", "4c", 0, 0.317, 0.25], ["Cu", "4a", 0, 0, 0], ["O", "4c", 0, 0.8709, 0.25]], "relaxed_in": "r²SCAN+rVV10", "starting_structure": "a measured one from the Crystallography Open Database"}, "ground_state": {"method": "r²SCAN+rVV10", "program": "dft", "energy_above_hull_meV_per_atom": 0, "band_gap_eV": 1.18, "magnetic_order": "none"}, "notes_on_the_results": {"notes": ["With 2% less and more volume (steps of 0.02 in ln V), and the shape and atoms relaxed, the pressure changes by +0.44 and −0.43 GPa, which is a bulk modulus of 21.8 GPa. Each 1% of volume changes a by 0.01%, b by 0.70% and c by 0.28%.", "The r²SCAN+rVV10 gap changes by −32 meV when squeezed and by +25 meV when stretched, so dE/d ln V is 1.42 eV and dE/dP is −65.0 meV per GPa.", "The least direct gap changes by −32 meV when squeezed and by +26 meV when stretched, so its dE/d ln V is 1.45 eV and its dE/dP is −66.6 meV per GPa."]}, "run_times": {"this_property": ["r²SCAN+rVV10 relaxation in a fixed cell, 8 runs (6 atoms, 256 k-points): from 6 s (2 steps) to 12 s (4 steps) on 16 vCPUs (AMD EPYC), summing to 71 s.", "r²SCAN+rVV10 single point with band energies, 3 runs (6 atoms, 72 k-points, bands at 53 k-points): 9 to 10 s each on 4 vCPUs (AMD EPYC), summing to 28 s.", "Together these used 21 vCPU-minutes."]}}